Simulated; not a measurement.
{"formula": "CaEuTe2", "space_group": "R-3m", "property": "relaxed structure and formation energy", "method": {"name": "r²SCAN+rVV10", "program": "our DFT code"}, "notes": ["A learned potential took the relaxation's first steps, and DFT finished it. No distortion of lower symmetry was looked for, except any that an order of spins or orbitals brings, so the crystal may be unstable against one.", "The hull is built from a list of measured and predicted phases of these elements, in the same method. Most of those were relaxed by a learned potential and then loosely by DFT, which in a few left the potential's cell as it was.", "Our list of phases has no other structure of this formula, so none was compared.", "r²SCAN can make the volume of a compound of divalent Eu 5% too small."], "caution": "Some of these results are doubtful; see the notes after them.", "structure": {"cell": {"a": 4.55, "c": 22.297}, "sites": [["Ca", "3a", 0, 0, 0], ["Eu", "3b", 0, 0, 0.5], ["Te", "6c", 0, 0, 0.2526]], "relaxed_in": "r²SCAN+rVV10", "before_relaxation": {"source": "a calculated one from the Alexandria database", "space_group": "R-3m", "cell": {"a": 4.584, "c": 22.446}, "sites": [["Ca", "3a", 0, 0, 0], ["Eu", "3b", 0, 0, 0.5], ["Te", "6c", 0, 0, 0.2525]]}}, "values": {"formation_energy_eV_per_atom": -1.943, "energy_above_hull_meV_per_atom": 7, "cohesive_energy_eV_per_atom": 4.35, "band_gap_eV": 0.0, "states_at_fermi_level_per_eV_per_atom": 0.11, "unenhanced_sommerfeld_coefficient_mJ_per_K2_per_mol_of_atoms": 0.25, "density_g_per_cm3": 5.57, "volume_Å3_per_atom": 33.32, "magnetic_order": "ferromagnetic", "kind_of_order_is_decided_in_this_method": false, "net_moment_μB_per_formula_unit": 7.0, "formation_energy_with_spin_orbit_eV_per_atom": -1.933, "band_gap_with_spin_orbit_eV": 0.0, "states_at_fermi_level_with_spin_orbit_per_eV_per_atom": null, "dimensions_of_bonding": 3, "is_polar": false, "nearest_neighbours_Å": {"Ca–Te": 3.18, "Eu–Te": 3.25}, "neighbours": {"Ca": "6 Te at 3.18 Å [CaTe₆ octahedron]", "Eu": "6 Te at 3.25 Å [EuTe₆ octahedron]", "Te": "3 Ca at 3.18 Å and 3 Eu at 3.25 Å"}, "lowest_mixture_of_other_formulas": [{"formula": "CaTe", "space_group": "Fm-3m", "share_of_atoms": 0.5, "formation_energy_eV_per_atom": -1.927, "structure_is_from": "the Materials Project"}, {"formula": "EuTe", "space_group": "Fm-3m", "share_of_atoms": 0.5, "formation_energy_eV_per_atom": -1.973, "structure_is_from": "the Materials Project"}], "energy_above_that_mixture_meV_per_atom": 7}, "notes_on_the_results": {"notes": ["The values with spin–orbit coupling rest on a further run, with no atom moved and the spins started along c. All the others leave it out. In our tests on six compounds, our DFT code and VASP differed by 0.01 eV per atom on average in the coupling's effect on the formation energy. The states vary steeply with energy near the Fermi level, so their average can be far from the density at that level itself.", "The states at the Fermi level are averaged over about 0.1 eV. Its bands overlap so little that this average may be what gives it most of them, so they and the Sommerfeld coefficient are only rough.", "Through its 6 Te, Ca shares edges with 6 Ca and 6 Eu, and corners with 6 Eu. Through its 6 Te, Eu shares edges with 6 Ca and 6 Eu, and corners with 6 Ca.", "The formation energy is relative to fcc Ca, distorted bcc Eu (antiferromagnetic in r²SCAN+rVV10) and trigonal Te.", "The relaxed crystal is itself among the listed phases, one from Alexandria.", "The magnetic order is undecided, since the lowest states are too close to rank with confidence.", "It has no gap, as the valence and conduction bands overlap, by at least 0.08 eV. r²SCAN puts europium's filled 4f states too high, which often closes a gap, and then makes its magnetic order unreliable. In that functional the crystal's electrons nearly fill whole bands, so the real one may well be a semiconductor.", "With spin–orbit coupling it has no gap, as the valence and conduction bands, of both spins together, overlap by at least 0.04 eV. Without it there is none, as they overlap by at least 0.08 eV. The two overlaps come from different k-points, so a change in them needn't all be the coupling's.", "r²SCAN+rVV10 can choose the wrong magnetic order in a metal."], "on_the_method": {"known_error": "On compounds with a large volume per atom in our tests, it missed measured formation enthalpies by 0.06 eV per atom and volumes by 1.7% on average. Its competing phases and elements may have used any of our builds. Put on one zero, their energies agreed within 0.13 meV per atom in nine of ten, but about one magnetic run in fifty ended in another state."}}, "run_times": {"relaxation_and_ground_state": ["The learned potential PET-OMat, first guess at the structure, which DFT may not use (4 atoms): 7 s on 4 vCPUs (Intel Xeon).", "Our DFT code, r²SCAN+rVV10 single point, 8 runs (spin-polarised): from 9 s (4 atoms, 64 k-points) to 24 s (4 atoms, 196 k-points, light settings) on 4 vCPUs (Intel Xeon), summing to 2.4 min.", "Our DFT code, r²SCAN+rVV10 single point, 6 runs (spin-polarised): from 14 s (8 atoms, 196 k-points, light settings) to 33 s (16 atoms, 100 k-points, light settings) on 16 vCPUs (Intel Xeon), summing to 2.1 min.", "Our DFT code, r²SCAN+rVV10 relaxation, 3 runs (4 atoms, spin-polarised): from 11 s (256 k-points, 4 steps) to 34 s (1,728 k-points, 4 steps) on 16 vCPUs, summing to 59 s.", "Our DFT code, r²SCAN+rVV10 single point with band energies, 3 runs (4 atoms, 1,936 k-points, spin-polarised): from 19 s (bands at 8 k-points) to 46 s (bands at 180 k-points) on 16 vCPUs (Intel Xeon), summing to 93 s.", "Our DFT code, r²SCAN+rVV10 single point with density of states (4 atoms, 1,323 k-points, spin-polarised): 13 s on 16 vCPUs (AMD EPYC).", "Our DFT code, r²SCAN+rVV10+SOC single point with density of states (4 atoms, 1,323 k-points): 36 s on 16 vCPUs (Intel Xeon).", "Our DFT code, r²SCAN+rVV10+SOC single point with band energies (4 atoms, 1,323 k-points, bands at 15 k-points): 32 s on 16 vCPUs (Intel Xeon).", "Together these used 1.8 vCPU-hours."]}}